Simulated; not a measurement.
{"formula": "Cs2MnP2Se6", "space_group": "P2_1/c", "property": "refractive index and optical absorption", "method": {"name": "r²SCAN+rVV10 by independent particles, moved to HSE06's gap, without excitons, local fields, phonons or spin–orbit coupling", "program": "dft", "known_error": "We have no test on magnets, and in our tests on 54 other crystals with direct gaps over 1.2 eV, it missed the refractive index measured below the gap by 3% on average."}, "notes": ["In a magnet one shift for all transitions is crude, and those within an ion's own shell, which colour many such crystals, are missing.", "The onsets share the error of HSE06's gap. In our tests on eight chalcogenides of divalent manganese, HSE06 missed the measured gap by 0.3 eV on average, and was about 1 eV too narrow in the one oxide.", "The remaining notes are on the crystal's structure and ground state.", "Without a U, the gap in r²SCAN+rVV10 of a compound with moments on an open d shell can be several times too narrow.", "r²SCAN+rVV10 can choose the wrong magnetic order, or give one to a crystal that really has none."], "values": {"refractive_index_at_long_wavelengths": 2.27, "electronic_permittivity": 5.16, "refractive_index_at_589_nm": 2.4, "refractive_index_at_589_nm_by_polarisation": {"at 48° from c": 2.27, "along b": 2.39, "at 11° from a": 2.54}, "birefringence_at_long_wavelengths": 0.224, "birefringence_at_589_nm": 0.27, "abbe_number": null, "onset_of_direct_absorption_at_1_per_μm_eV": 2.8, "onset_above_band_gap_eV": 0.11, "onset_of_direct_absorption_at_10_per_μm_eV": 3.7, "direct_absorption_at_589_nm_per_μm": 0, "efficiency_of_an_ideal_solar_cell_0.5_μm_thick_by_direct_absorption_percent": 6.6}, "structure": {"cell": {"a": 6.405, "b": 12.955, "c": 9.927, "beta": 127.21}, "sites": [["Cs", "4e", 0.2776, 0.1707, 0.5237], ["Mn", "2a", 0, 0, 0], ["P", "4e", 0.3359, 0.5396, 0.3806], ["Se", "4e", 0.0197, 0.0742, 0.752], ["Se", "4e", 0.2259, 0.6692, 0.4668], ["Se", "4e", 0.4941, 0.08, 0.2465]], "relaxed_in": "r²SCAN+rVV10", "starting_structure": "a calculated one from the Materials Project"}, "ground_state": {"method": "r²SCAN+rVV10", "program": "dft", "energy_above_hull_meV_per_atom": 0, "magnetic_order": "antiferromagnetic"}, "notes_on_the_results": {"notes": ["Every transition is moved up by 0.87 eV, which makes the least direct gap 2.70 eV, as in HSE06. That is also its band gap, to within 0.02 eV.", "The transition across r²SCAN+rVV10's least direct gap is weak: its Kane energy 2|p|²/m is 0.02 eV, as a mean over polarisations. The first transition at that point whose mean Kane energy is 1 eV or more lies 1.37 eV higher.", "Some polarisation reaches 1 per μm at 2.77 eV, and at 3.10 eV all of them do, a spread of 0.33 eV. The first polarisation lies along b and the last perpendicular to the ab plane, 90° apart. In between, the strongest absorption falls back to 1.2 per μm, at 2.96 eV.", "Up to 10 eV, the mean ε₂, smoothed by 0.1 eV, has a peak of 7.2 at 7.6 eV.", "The mean index rises by 0.1223 from 656 to 486 nm, for an Abbe number of 11.5, which doesn't count, since the crystal absorbs at or near those wavelengths.", "Sunlight (AM1.5G) offers 4.1 mA/cm² above the band gap of 2.69 eV, of which a film 500 nm thick on a mirror, with no reflection at its front, absorbs 3.0. With only the radiative loss of a perfect absorber with that gap, a film's efficiency would be 6.6%."]}, "run_times": {"this_property": ["HSE06 single point with band energies (44 atoms, 4 k-points, bands at 3 k-points, spin-polarised): 84 s on 32 vCPUs (AMD EPYC).", "r²SCAN+rVV10 single point with independent-particle optics (44 atoms, 32 k-points, 527 bands, k·p interpolation between the k-points, spin-polarised): 5.5 min on 16 vCPUs (AMD EPYC).", "r²SCAN+rVV10 single point with independent-particle optics (44 atoms, 32 k-points, 1 k-point for the optics, 102 empty bands, spin-polarised): 5.3 min on 16 vCPUs (AMD EPYC).", "Together these used 3.6 vCPU-hours."]}}